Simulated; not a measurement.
{"subject": "Diffusion of one Na adatom on bare Si(100), with buckled dimers (p(2×2))", "series": ["Adatoms on bare Si(100), with buckled dimers (p(2×2)), in which the adatom changes", "Na adatoms on bare faces of compounds and semiconductors, in which the substrate changes"], "substrate": "The cell has H₁₆Si₅₆ and one adatom, in 10.87 × 10.87 Å at 90°, and is 24.7 Å high. The slab was cut from the bulk crystal, with 7 atomic layers and an H-capped back. The lowest 2 layers and their H are held. Its lattice constants are r²SCAN+rVV10's. The p(2×2) buckling stands in for the real face's closely related c(4×2). The clean slab was relaxed in each semilocal method, also from one random shake, which found nothing lower by over 0.02 eV.", "method": {"r²SCAN+rVV10": "Plane-wave PAW in the DFT code, with a cutoff of 510 eV (the middle of a smooth one), 2 × 2 k-points shifted off Γ, Gaussian smearing of 0.01 eV extrapolated to zero, and a dipole correction. Spin is collinear, with a free moment. Each site and saddle is converged to 0.03 eV/Å on DFT's own forces, and each saddle's DFT curvature along its path is negative or nearly zero, unless a doubt says otherwise. Forces had an SCF tolerance of 1e-6 eV an atom, which is looser than the default. Each energy had the default, and the program's search for lower electronic states.", "rev-vdW-DF2": "Converged in the same way in the same cell, with a cutoff of 510 eV. r²SCAN+rVV10's points didn't give its barriers, so it had a search of its own, from those paths.", "PBEsol": "Converged in the same way in the same cell, with a cutoff of 510 eV. r²SCAN+rVV10's points didn't give its barriers, so it had a search of its own, from those paths.", "HSE06+D3(BJ)": "Single points on r²SCAN+rVV10's structures, at 510 eV, with the search for lower electronic states. D3 has its published weights, under which its coefficients can jump along a path, so the barriers are HSE06's without it. Only each route's highest saddle was repeated.", "search": "The learned potential PET-MAD-S v1.6.0, corrected to this case's 166 r²SCAN+rVV10 points, proposed the structures. From 17 unlike places it found 6 sites and traced 16 paths between sites. Exchange with the surface's atoms isn't covered. Every energy here is DFT's, but which sites a saddle joins, and the stability of each point in other directions, rest on that corrected potential. Routes that stop at a minimum beneath the surface weren't sought.", "left_out": "The energies have no zero-point or thermal part, and no spin–orbit coupling. The cell is neutral, and the surface has no defects but those named."}, "known_errors": ["Against 87 measured barriers on flat faces, mostly of metals, r²SCAN+rVV10's median error is 26% (0.08 eV), more often too high than too low, which misses our mark of 20%. Between cases that share an adatom or a substrate and differ by over 0.1 eV, it has the right order in 169 of 186 pairs, with a mean error of 47% of the mean difference. The measurements have errors too, and those of different laboratories sometimes differ severalfold. Only 9 of them aren't on metals (Ge(001), Si(001), TiO2(110), graphene), and there the median error is 31% (0.09 eV), or 26% in PBEsol.", "Against 26 measured adsorption energies of metal atoms, nearly all on metals, r²SCAN+rVV10's median error is 26% (0.53 eV; always guessing the measured median gives 15%), and it binds too strongly in 21. That misses our mark of 10%.", "A harder search from other starts, begun on another potential, was made for 19 random cases of this sort (4 slower ones, on the less symmetric faces above all, had not ended, and may do worse). It changed 1 of 18 barriers by over 0.03 eV (+0.12 eV), and 3 more had a value in only one of the searches. Rearranged structures are only met by chance, and it met one over 0.1 eV below the usual search's lowest in 4 of those cases. In one its lowest site was 0.1 eV (3%) lower.", "Thicker or wider slabs of this sort weren't tried with an adatom."], "meanings": "An adsorption energy is from the clean slab and the free atom, and is negative where the atom binds. A barrier for hopping is the highest saddle on the lowest route that was found from the adatom's lowest site to a copy of it, less that site's energy. A structure counts as rearranged, and not as a site, if an atom of the slab has left its place, or if the adatom lies over 2 Å below where it would touch the slab from above (by covalent radii).", "doubts": ["Some of these results are doubtful; see the notes after them."], "energies_eV": {"barrier for hopping, in any other direction": {"r²SCAN+rVV10": 0.294, "rev-vdW-DF2": 0.172, "PBEsol": 0.221, "HSE06": 0.268}, "adsorption energy": {"r²SCAN+rVV10": -2.397, "rev-vdW-DF2": -2.03, "PBEsol": -2.286, "HSE06+D3(BJ)": -2.271}}, "not_found": ["The barrier for hopping in the easiest direction isn't given in rev-vdW-DF2, as its lowest site is on top of a dimer row, and its route from there runs across the rows. Its saddles along the trough lie only 0.04 eV above that site.", "The barrier for hopping in the easiest direction isn't given in PBEsol, as its lowest site is on top of a dimer row, and its route from there runs across the rows. Its saddles along the trough lie only 0.07 eV above that site."], "agreement_between_methods": ["The barrier for hopping spans 0.020 eV among these 2 methods, or 21% of their mean size.", "The adsorption energy spans 0.367 eV among these 4 methods, or 16% of their mean size.", "They agree on the sign of each energy that more than one of them gives."], "rates_per_second": {"about": "At 25, 100, 250 and 400 °C, for crossing one copy of that saddle from the site that its barrier counts from, by transition-state theory with no tunnelling or recrossing. Every method takes r²SCAN+rVV10's prefactors, which treat the adatom alone, on a held slab, as a quantum harmonic oscillator. The prefactors haven't been checked against measurements, and an error of 0.1 eV in a barrier changes a rate 49-fold at 25 °C and 5.6-fold at 400 °C.", "hopping, in the easiest direction": {"prefactor": "1.4e12, 1.4e12, 1.4e12, 1.5e12 (from vibrations of 1.8, 2.9 and 3.3 THz at the site, and 2.7 and 4.3 THz across the saddle)", "note": "The barrier is under 3 kT from 100 °C in HSE06, and from 250 °C in r²SCAN+rVV10. The motion is then no longer by separate hops, and the rate is only a scale.", "r²SCAN+rVV10": "2.2e10, 5.2e10, 1.4e11, 2.3e11", "HSE06": "4.9e10, 9.7e10, 2.1e11, 3.2e11", "fastest_over_slowest": "2.2, 1.9, 1.6, 1.4"}, "hopping, in any other direction": {"prefactor": "1.2e12, 1.2e12, 1.2e12, 1.2e12 (from vibrations of 1.8, 2.9 and 3.3 THz at the site, and 2.9 and 4.9 THz across the saddle)", "note": "The barrier is under 3 kT from 400 °C in rev-vdW-DF2. The motion is then no longer by separate hops, and the rate is only a scale.", "r²SCAN+rVV10": "1.3e7, 1.3e8, 1.8e9, 7.6e9", "rev-vdW-DF2": "1.5e9, 5.7e9, 2.7e10, 6.2e10", "PBEsol": "2.2e8, 1.2e9, 9.0e9, 2.7e10", "HSE06": "3.5e7, 2.9e8, 3.2e9, 1.2e10", "fastest_over_slowest": "1.2e2, 44, 15, 8.2"}}, "routes_in_r²SCAN+rVV10": {"barrier for hopping, in the easiest direction": "The route runs along the dimer rows. On the corrected potential the route has 4 moves, of 4.1, 0.3, 4.1 and 0.3 Å, and advances by (-5.4, -5.4) Å.", "barrier for hopping, in any other direction": "The route runs across the dimer rows. On the corrected potential the route has 5 moves, of 0.4, 3.9, 3.8, 0.4 and 0.3 Å, and advances by (-5.4, 5.4) Å."}, "sites_and_saddles_in_r²SCAN+rVV10": {"lowest site": {"nearest_neighbours_A": "1 Si at 3.14, 1 Si at 3.21, 1 Si at 3.22, 1 Si at 3.26, 1 Si at 3.35, 1 Si at 3.41, 1 Si at 3.70", "height_over_the_clean_slab's_outermost_atom_A": 0.99, "most_displaced_atom_of_the_slab": "Si, by 0.83 Å", "adatom's_Bader_charge_e": 0.87, "adatom's_Hirshfeld_moment_muB": 0.0, "cell's_moment_muB": 1.0, "highest_filled_and_lowest_empty_level_at_the_sampled_k_points_from_the_vacuum_eV": {"r²SCAN+rVV10": [-4.5, -4.04], "HSE06+D3(BJ)": [-4.62, -3.87]}, "atoms_around_the_adatom_A": "Na 0.00 0.00 0.00; Si 0.52 -2.93 -1.00; Si 1.53 -1.34 -2.49; Si -3.00 0.55 -1.04; Si -1.38 1.59 -2.49; Si 3.17 -0.30 -1.06; Si -0.33 3.21 -1.08; Si 0.09 0.13 -3.69"}, "saddle of the hop in the easiest direction": {"nearest_neighbours_A": "1 Si at 2.91, 1 Si at 3.11, 1 Si at 3.35, 1 Si at 3.44", "height_over_the_clean_slab's_outermost_atom_A": 1.13, "most_displaced_atom_of_the_slab": "Si, by 0.78 Å", "adatom's_Bader_charge_e": 0.86, "adatom's_Hirshfeld_moment_muB": 0.0, "cell's_moment_muB": 1.0, "highest_filled_and_lowest_empty_level_at_the_sampled_k_points_from_the_vacuum_eV": {"r²SCAN+rVV10": [-4.44, -4.02], "HSE06+D3(BJ)": [-4.54, -3.87]}, "adatom's_rough_share_of_the_motion_along_the_path": 0.95, "atoms_around_the_adatom_A": "Na 0.00 0.00 0.00; Si -2.51 0.81 -1.22; Si 1.02 -2.71 -1.15; Si -0.90 1.88 -2.62; Si 1.94 -1.07 -2.63; Si 0.14 3.51 -1.18; Si 0.56 0.46 -3.85"}, "saddle of the hop in another direction": {"energy_over_the_lowest_site_eV": 0.294, "nearest_neighbours_A": "1 Si at 2.90, 1 Si at 3.09, 1 Si at 3.10", "height_over_the_clean_slab's_outermost_atom_A": 1.49, "most_displaced_atom_of_the_slab": "Si, by 0.12 Å", "adatom's_Bader_charge_e": 0.88, "adatom's_Hirshfeld_moment_muB": 0.0, "adatom's_rough_share_of_the_motion_along_the_path": 0.95, "atoms_around_the_adatom_A": "Na 0.00 0.00 0.00; Si -0.93 -2.26 -1.56; Si -0.02 -0.58 -3.04; Si 2.03 0.26 -2.33; Si 3.56 -1.31 -1.52; Si 0.67 -3.84 -2.25"}}, "in_the_other_searches": {"rev-vdW-DF2": {"lowest site": {"nearest_neighbours_A": "2 Si at 2.93, 1 Si at 3.37, 1 Si at 3.38", "size_of_the_adatom's_moment_muB": 0.0}, "saddle of the easiest hop": {"nearest_neighbours_A": "1 Si at 2.87, 1 Si at 3.14, 1 Si at 3.15", "size_of_the_adatom's_moment_muB": 0.0}}, "PBEsol": {"lowest site": {"nearest_neighbours_A": "2 Si at 2.89, 1 Si at 3.36, 1 Si at 3.37", "size_of_the_adatom's_moment_muB": 0.0}, "saddle of the easiest hop": {"nearest_neighbours_A": "1 Si at 2.87, 1 Si at 3.02, 1 Si at 3.18", "size_of_the_adatom's_moment_muB": 0.0}}}, "clean_surface": {"band_edges_on_a_Γ_centred_2x2_mesh_from_the_vacuum_eV": {"r²SCAN+rVV10": [-5.36, -4.98], "HSE06+D3(BJ)": [-5.52, -4.79]}, "the_same_at_the_k_points_of_the_adatom's_runs,_which_can_miss_the_edges": {"r²SCAN+rVV10": [-5.35, -4.9], "HSE06+D3(BJ)": [-5.51, -4.7]}}, "free_atom": {"moment_muB": {"r²SCAN+rVV10": 1.0, "rev-vdW-DF2": 1.0, "PBEsol": 1.0, "HSE06+D3(BJ)": 1.0}}, "notes_on_the_results": {"doubts": ["The search in r²SCAN+rVV10 and rev-vdW-DF2 ended with a site or path that DFT hadn't converged and that might change a barrier.", "In r²SCAN+rVV10 the routes are those of an earlier round of the search. The last round's corrected potential lost one of them, or put its site or top at a point that DFT hadn't converged, within 0.1 eV.", "At the lowest site an atom far from the adatom has moved by 0.8 Å, so its energy probably depends on the cell's size.", "In r²SCAN+rVV10 the saddle of the hop in another direction has partly filled or nearly touching levels, so the energy and moment there may depend on the cell and the k-mesh, and no polaron was sought.", "For the lowest site, saddle of the hop in the easiest direction, saddle of the hop in another direction and clean slab, the program warned in HSE06+D3(BJ) that D3's coefficients switch near this geometry, which affects the adsorption energy.", "In HSE06+D3(BJ) the saddle of the hop in another direction has partly filled or nearly touching levels, so the energy and moment there may depend on the cell and the k-mesh, and no polaron was sought."]}, "run_times": ["r²SCAN+rVV10 relaxation of a clean slab (72 atoms): 61 s on 16 vCPUs (AMD EPYC).", "search for sites and paths on the learned potential PET-MAD-S v1.6.0 (73 atoms): 302 s on 8 vCPUs (Intel Xeon).", "r²SCAN+rVV10 single points that steer the search in the DFT code, 23 runs (73 atoms): 9 to 15 s each on one H100.", "search for sites and paths on the learned potential PET-MAD-S v1.6.0, corrected to the DFT points so far, 40 runs (73 atoms): 148 to 1,876 s each on 8 vCPUs (AMD EPYC, Intel Xeon).", "r²SCAN+rVV10 points that settle a minimum, and its search for lower states, in the DFT code, 5 runs (73 atoms): 22 to 57 s each on one H100.", "r²SCAN+rVV10 points that settle a saddle, and its search for lower states, in the DFT code, 21 runs (73 atoms): 32 to 93 s each on one H100.", "r²SCAN+rVV10 single point of a clean slab, with the search for lower states, in the DFT code (72 atoms): 67 s on 16 vCPUs (AMD EPYC).", "r²SCAN+rVV10 states of a free atom in the DFT code (1 atoms): 128 s on 8 vCPUs (Intel Xeon).", "r²SCAN+rVV10 single point of a clean slab, for its band edges, in the DFT code (72 atoms): 7 s on one H100.", "r²SCAN+rVV10 single points for the adatom's vibrations in the DFT code, 3 runs (73 atoms): 15 to 19 s each on one H100.", "rev-vdW-DF2 relaxation of a clean slab, 2 runs (72 atoms): 26 to 85 s each on 16 vCPUs (AMD EPYC).", "rev-vdW-DF2 single point of a clean slab, with the search for lower states, in the DFT code (72 atoms): 47 s on 16 vCPUs (AMD EPYC).", "rev-vdW-DF2 states of a free atom in the DFT code (1 atoms): 24 s on 8 vCPUs (AMD EPYC).", "rev-vdW-DF2 points that settle a minimum, and its search for lower states, in the DFT code, 9 runs (73 atoms): 25 to 105 s each on one H100.", "rev-vdW-DF2 points that settle a saddle, and its search for lower states, in the DFT code, 47 runs (73 atoms): 28 to 171 s each on one H100.", "rev-vdW-DF2 single points that steer the search in the DFT code, 37 runs (73 atoms): 9 to 24 s each on one H100.", "search for sites and paths on the learned potential PET-MAD-S v1.6.0, corrected to the DFT points so far, 20 runs (73 atoms): 229 to 1,434 s each on 16 vCPUs (AMD EPYC, Intel Xeon).", "PBEsol relaxation of a clean slab, 2 runs (72 atoms): 13 to 61 s each on 16 vCPUs (AMD EPYC).", "PBEsol single point of a clean slab, with the search for lower states, in the DFT code (72 atoms): 36 s on 16 vCPUs (AMD EPYC).", "PBEsol states of a free atom in the DFT code (1 atoms): 26 s on 8 vCPUs (Intel Xeon).", "PBEsol points that settle a minimum, and its search for lower states, in the DFT code, 9 runs (73 atoms): 28 to 39 s each on one H100.", "PBEsol points that settle a saddle, and its search for lower states, in the DFT code, 15 runs (73 atoms): 27 to 73 s each on one H100.", "PBEsol single points that steer the search in the DFT code, 35 runs (73 atoms): 8 to 31 s each on one H100.", "HSE06+D3(BJ) single point of a clean slab, with the search for lower states, in the DFT code (72 atoms): 26 s on one H100.", "HSE06+D3(BJ) states of a free atom in the DFT code (1 atoms): 64 s on 8 vCPUs (Intel Xeon).", "HSE06+D3(BJ) single point of a clean slab, for its band edges, in the DFT code (72 atoms): 10 s on one H100.", "HSE06+D3(BJ) single points, with the search for lower states, in the DFT code, 2 runs (73 atoms): 50 to 58 s each on one H100."]}